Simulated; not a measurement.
{"subject": "Segregation of Cl in place of Si to the Σ5 (210)[001] symmetric tilt boundary of NiSi2 (fluorite)", "series": ["Guests in place of Si at the Σ5 (210)[001] symmetric tilt boundary of NiSi2 (fluorite), in which the guest changes", "Cl in place of Si at the grain boundaries of NiSi2 (fluorite), in which the boundary changes"], "method": "Plane-wave PAW r²SCAN, at a cutoff of 480 eV, with no spin–orbit coupling, zero-point energy or entropy. The periodic cell has 252 sites and one guest for every 1.30 nm² of the boundary, 10.8 Å from its images. Its size is fixed, and its second boundary, whose atoms are held, is 12.9 Å away. The learned potential PET-MAD proposed forms at the boundary from 115 starts. r²SCAN relaxed 9 of those forms, mostly the likeliest to be lowest. The perfect crystal, in a cell of 96 sites, was searched likewise. Throughout, the perfect crystal included, the guest replaces one Si atom. It may prefer another sort of site, which isn't compared here. A guest beside a vacancy wasn't tried, and a large one may lie lower there. Relaxations ran to 0.015 eV/Å, looser than the program's default, on 3 k-points with a Gaussian smearing of 0.25 eV. Each energy is a single point on 19 k-points, at a smearing of 0.15 eV, with a search for lower electronic states, extrapolated to no smearing. In those the program solves a few k-points and interpolates to the rest, which isn't its default, and the search's trials take a coarser mesh. The other cells' meshes are about as dense. The other methods are such single points on r²SCAN's lowest structures, scaled to their own volume of NiSi2: PBEsol (390 eV, lengths × 1.0007) and RPBE (390 eV, lengths × 1.0174). Neighbours are an element's atoms up to 1.25 times as far as its nearest. A segregation energy is a form's energy less that of the guest's lowest form in the perfect crystal, so a negative one means that the boundary binds it. Whether the guest would dissolve or precipitate isn't tested.", "known_errors": "In our tests on 6 cases in conducting compounds, twice the area moved the lowest segregation energy by 0.03 eV on average (3% of the mean size, and at most 0.05 eV), and the change in the work of separation by 0.02 eV on average (2% of the mean size, and at most 0.03 eV). Harder searches on other potentials found a form over 0.05 eV lower, in the bulk or at the boundary, in 1 of 20 random cases, and on the faces in 1 of 20. The wider cells were of NiAl, RuAl and TiN, the searches were in those, ZrN and TaN, and neither had a silicide or an antisite. ", "lab_check": "Too few measurements could be compared to pass or fail our segregation energies in conducting compounds. Against the only one, a loosely measured free energy in NiAl, r²SCAN bound the guest too strongly, by 438% of the measured size.", "clean_boundary": {"method": "r²SCAN", "crystal": "fluorite", "sigma": 5, "disorientation_deg": 36.87, "energy_J_m2": 0.953, "excess_volume_A": 0.22, "roomiest_hole_radius_A": 2.45, "roomiest_hole_radius_in_the_bulk_A": 2.33, "repeat_in_coincidence_cells": 2, "found_by": "A search of 6,243 trials on interatomic potentials, ranked by the learned PET-MAD, varied the grains' slide, the boundary's number of atoms and its repeat, at the crystal's composition. r²SCAN relaxed the lowest candidates, and this is the lowest of those that ended soundly, or the simplest that ties with it. Another form lies within 3% of its energy."}, "in_the_perfect_crystal": [{"form": "in place of Si", "r²SCAN": {"site_without_the_guest": {"neighbours": "4 Ni at a mean 2.33 Å and 6 Si at a mean 2.69 Å", "Voronoi_volume_A3": 14.0}, "guest_off_that_site_A": 0.71, "guest_to_neighbours_A": {"Ni": [2.32, 2.32, 2.32], "Si": [2.54, 2.54, 2.54, 3.15, 3.15, 3.15]}, "guest_Voronoi_volume_A3": 15.5, "largest_move_of_the_host_A": 0.18, "guest_Bader_charge_e": -0.62}}], "at_the_boundary": [{"form": "in place of Si, 0.9 Å from the plane", "such_places_per_nm2": 1.54, "r²SCAN": {"site_without_the_guest": {"neighbours": "3 Ni at a mean 2.35 Å and 5 Si at a mean 2.61 Å", "Voronoi_volume_A3": 14.7}, "guest_off_that_site_A": 0.91, "guest_to_neighbours_A": {"Si": [2.22], "Ni": [2.22]}, "guest_Voronoi_volume_A3": 20.3, "largest_move_of_the_host_A": 1.32, "guest_Bader_charge_e": -0.72, "segregation_energy_eV": -2.02}}, {"form": "off its site, 1.3 Å from the plane, with one Si site left empty 1.5 Å away", "such_places_per_nm2": 1.54, "r²SCAN": {"site_without_the_guest": {"neighbours": "4 Ni at a mean 2.41 Å and 6 Si at a mean 2.69 Å", "Voronoi_volume_A3": 14.2}, "guest_off_that_site_A": 1.53, "guest_to_neighbours_A": {"Si": [2.14], "Ni": [2.28]}, "guest_Voronoi_volume_A3": 20.0, "largest_move_of_the_host_A": 1.38, "guest_Bader_charge_e": -0.76, "segregation_energy_eV": -2.01}}, {"form": "in place of Si, 1.1 Å from the plane", "such_places_per_nm2": 1.54, "r²SCAN": {"site_without_the_guest": {"neighbours": "3 Ni at a mean 2.36 Å and 4 Si at a mean 2.53 Å", "Voronoi_volume_A3": 15.1}, "guest_off_that_site_A": 1.41, "guest_to_neighbours_A": {"Si": [2.23, 2.38], "Ni": [2.23]}, "guest_Voronoi_volume_A3": 18.4, "largest_move_of_the_host_A": 0.56, "guest_Bader_charge_e": -0.79, "segregation_energy_eV": -1.65}}, {"form": "in place of Si, 0.4 Å from the plane", "such_places_per_nm2": 1.54, "r²SCAN": {"site_without_the_guest": {"neighbours": "3 Ni at a mean 2.33 Å and 6 Si at a mean 2.62 Å", "Voronoi_volume_A3": 14.2}, "guest_off_that_site_A": 0.91, "guest_to_neighbours_A": {"Si": [2.14], "Ni": [2.3, 2.39]}, "guest_Voronoi_volume_A3": 17.7, "largest_move_of_the_host_A": 0.53, "guest_Bader_charge_e": -0.77, "segregation_energy_eV": -1.57}}, {"form": "in place of Si, 0.5 Å from the plane (the roomiest site)", "such_places_per_nm2": 1.54, "r²SCAN": {"site_without_the_guest": {"neighbours": "1 Ni at a mean 2.24 Å and 4 Si at a mean 2.42 Å", "Voronoi_volume_A3": 16.6}, "guest_off_that_site_A": 0.88, "guest_to_neighbours_A": {"Ni": [2.24], "Si": [2.39, 2.57, 2.75, 2.8]}, "guest_Voronoi_volume_A3": 18.2, "largest_move_of_the_host_A": 0.3, "guest_Bader_charge_e": -0.69, "segregation_energy_eV": -1.53}}, {"form": "in place of Si, 0.4 Å from the plane", "such_places_per_nm2": 1.54, "r²SCAN": {"site_without_the_guest": {"neighbours": "4 Ni at a mean 2.39 Å and 4 Si at a mean 2.58 Å", "Voronoi_volume_A3": 14.0}, "guest_off_that_site_A": 1.19, "guest_to_neighbours_A": {"Ni": [2.2], "Si": [2.73, 2.83, 2.88, 2.93, 3.0, 3.2, 3.23]}, "guest_Voronoi_volume_A3": 19.5, "largest_move_of_the_host_A": 1.63, "guest_Bader_charge_e": -0.61, "segregation_energy_eV": -1.2}}, {"form": "in place of Si, 3.5 Å from the plane (the tightest site)", "such_places_per_nm2": 1.54, "r²SCAN": {"site_without_the_guest": {"neighbours": "4 Ni at a mean 2.31 Å and 6 Si at a mean 2.69 Å", "Voronoi_volume_A3": 13.8}, "guest_off_that_site_A": 0.61, "guest_to_neighbours_A": {"Ni": [2.19, 2.28, 2.32], "Si": [2.51, 2.63, 2.8, 3.04, 3.13]}, "guest_Voronoi_volume_A3": 15.5, "largest_move_of_the_host_A": 0.36, "guest_Bader_charge_e": -0.59, "segregation_energy_eV": 0.0}}], "lowest_form": {"segregation_energy_eV": {"r²SCAN": -2.02, "PBEsol": -1.62, "RPBE": -1.76}, "agreement": "The methods agree on the sign. In r²SCAN, PBEsol and RPBE the boundary binds the guest. They span 0.40 eV, or 20% of the largest."}, "cohesion": {"method": "The cell is parted at the weakest cut that was found for the clean boundary (others may be as weak) by 13 Å of vacuum, with a dipole correction, and relaxed. The change in the work of separation is the guest's energy on the faces less that in its lowest form at the boundary (Rice and Wang's measure), so a positive one strengthens it and a negative one embrittles it. This is ideal brittle parting, with no plasticity, and it matters only as far as the guest gathers there. r²SCAN relaxed 5 of the potential's forms on the faces.", "lab_check": "Too few measurements could be compared to pass or fail our changes to cohesion in conducting compounds. r²SCAN had the right sign for 0 of 2 guests that mechanical tests find to strengthen NiAl's boundaries, or for 2 of 2 with the guest left where the cut finds it. No other compound was checked.", "with_the_guest_in_its_lowest_form_on_or_just_under_either_face": {"form": "0.6 Å beyond the outermost plane of a face that ends in Si, with one Si site left empty 2.3 Å away", "r²SCAN": {"site_without_the_guest": {"neighbours": "2 Ni at a mean 2.30 Å and 3 Si at a mean 2.51 Å"}, "guest_off_that_site_A": 2.26, "guest_to_neighbours_A": {"Si": [2.09]}, "largest_move_of_the_host_A": 2.56, "guest_Bader_charge_e": -0.77, "change_in_work_function_eV": 0.06, "segregation_energy_eV": -4.7}}, "with_the_guest_left_where_that_cut_finds_it": {"form": "1.2 Å beyond the outermost plane of a face that ends in Si, with one Si site left empty 2.7 Å away", "r²SCAN": {"site_without_the_guest": {"neighbours": "3 Ni at a mean 2.38 Å and 4 Si at a mean 2.73 Å"}, "guest_off_that_site_A": 2.74, "guest_to_neighbours_A": {"Si": [2.19], "Ni": [2.43]}, "largest_move_of_the_host_A": 0.52, "guest_Bader_charge_e": -0.7, "change_in_work_function_eV": -0.03, "segregation_energy_eV": -3.68}, "change_in_work_of_separation_eV_per_guest": {"r²SCAN": -1.66, "PBEsol": -1.63, "RPBE": -1.78}}}, "structure": {"about": "The lowest form at the boundary, relaxed in r²SCAN, in Å, from the guest outwards. The boundary is normal to z.", "cell": [[10.772, 0.0, 0.0], [5.386, 12.044, 0.0], [0.0, 0.0, 25.739]], "atoms": "Cl 0.00 0.00 0.00; Si -0.21 1.44 1.67; Ni 1.42 1.21 -1.21; Ni -1.59 -0.34 2.32; Si 0.03 2.99 -0.79; Si 2.43 -0.81 -1.91; Si -0.13 -3.13 -0.71; Si -3.05 -0.85 0.57; Si -0.02 1.41 -3.02; Si 2.66 1.45 1.48; Ni 1.40 -2.89 1.05; Si -2.70 -0.90 -1.83; Si 3.16 -1.17 0.30; Si -0.06 -2.13 2.70; Si -2.78 1.46 1.49; Ni -1.36 3.28 1.04; Ni -1.42 -0.34 -3.61; Si -0.11 0.24 3.95; Ni 1.36 -2.81 -2.44; Si -2.53 -3.08 -0.67; Si -2.77 2.85 -0.79; Si 2.69 2.98 -0.62; Ni 1.26 2.04 3.28; Ni -4.06 0.89 -0.93; Si -2.75 1.42 -2.94; Si 2.67 1.45 -3.04; Ni -1.39 3.20 -2.55; Si 2.58 -2.15 2.83; Si 2.78 -3.37 -0.72; Ni 3.88 -0.34 2.29; Si -2.77 -2.20 2.86; Si -0.04 -2.14 -4.08; Si 2.59 0.28 4.00; Si -0.09 -4.58 1.40; Si -0.08 3.90 2.86; Si -2.83 0.26 4.06; Ni 1.23 -1.52 4.63; Ni -3.98 -2.92 1.09; Si 0.26 5.09 0.39; Ni 4.18 3.14 1.11; Si -0.05 0.24 -5.35; Ni -1.38 -4.02 3.26; Ni 4.04 -0.38 -3.56; Ni -1.39 -5.16 -0.81; Si 2.65 -2.18 -4.17; Ni 1.33 2.04 -4.84; Si -0.06 -4.65 -2.78; Si 2.67 3.88 2.69; Ni -5.35 -0.90 0.52; Si -2.73 -2.14 -4.20; Ni -4.08 -2.75 -2.43; Si -0.28 5.13 -1.96; Si -2.76 3.89 2.77; Si 2.73 -4.65 1.48; Ni -4.09 2.04 3.30; Si -2.68 -4.80 1.40; Ni 3.97 3.21 -2.54; Si -5.37 -0.86 -1.77; Si -0.02 3.83 -4.24; Si 5.39 1.24 1.44; Ni 2.66 5.07 0.45; Si -0.09 2.69 5.11; Si -2.60 5.17 0.37; Si 2.67 0.24 -5.35; Ni -1.42 0.91 5.77; Si -2.68 -4.60 -2.82; Si -2.74 0.26 -5.37; Si -0.10 -3.34 5.08; Si 2.70 -4.69 -2.83; Si 2.82 5.13 -1.82; Si 5.40 2.83 -0.78; Ni 1.23 5.67 2.34; Si 5.37 1.44 -2.92; Ni -1.40 -3.99 -4.67; Si 2.64 3.88 -4.21; Ni 1.31 -1.54 -5.98; Si 2.61 2.70 5.10; Si -2.76 3.90 -4.18; Si -5.55 -3.04 -0.58; Si -2.78 2.68 5.13; Ni -4.16 -1.54 4.64; Si -5.43 -2.12 2.72; Si -0.09 -0.88 6.39; Ni -4.10 2.05 -4.74; Ni -1.47 4.52 4.62; Si 5.30 0.28 3.99; Si 2.61 -3.33 5.12; Si -2.75 -3.35 5.11; Ni 1.30 5.66 -3.52; Si 2.61 -0.86 6.36; Si -0.05 -5.76 3.95; Si -2.79 -0.89 6.40; Ni 3.97 0.93 5.78; Si -0.04 2.66 -6.58; Si -5.40 -2.16 -4.20; Si 5.36 3.89 2.84; Si 5.07 5.17 0.41; Si -0.06 -3.35 -6.46; Si -5.42 -4.61 1.54; Ni -1.40 0.86 -7.14; Si 2.59 -5.73 3.95; Ni -4.08 -1.53 -6.02; Si -2.75 -5.73 4.00; Ni -1.43 -2.72 6.88; Si -2.74 2.67 -6.53; Ni 3.97 4.51 4.61; Si 5.35 0.25 -5.36; Si 2.68 2.69 -6.56; Ni -1.38 4.48 -6.02; Si -5.45 -4.57 -2.81; Si -0.09 1.54 7.55; Ni 1.25 3.33 6.86; Si 2.67 -3.37 -6.48; Ni 1.26 -5.11 5.75; Si -0.03 -5.76 -5.26; Si -2.73 -3.36 -6.50; Si -0.04 -0.93 -7.77; Si 5.36 3.92 -4.17; Si 5.32 2.68 5.12; Si 2.63 1.58 7.57; Si -0.08 5.16 6.36; Si -2.76 1.53 7.56; Si -5.49 -3.33 5.14; Ni 4.00 0.87 -7.14; Si 2.65 -0.92 -7.76; Ni 1.28 -0.21 8.15; Si 2.65 -5.79 -5.30; Si -2.75 -5.75 -5.32; Si 6.60 4.85 -1.40; Si -2.76 -0.90 -7.80; Ni 3.92 -2.70 6.89; Ni -6.54 -5.26 -0.55; Si -5.48 -0.88 6.41; Ni 4.00 4.53 -6.01; Ni -6.80 -3.97 3.32; Si 2.63 5.14 6.39; Si -2.79 5.15 6.38; Ni -4.10 -5.09 5.80; Si -0.07 -4.49 7.54; Si 5.33 2.69 -6.51; Ni -1.40 -2.74 -8.28; Ni 1.30 -5.15 -7.08; Si -5.47 -5.73 4.02; Si -0.06 -2.08 8.66; Ni 6.67 5.68 2.13; Si -0.01 1.49 -8.89; Ni 1.36 3.31 -8.31; Si -5.42 -3.36 -6.49; Ni -6.75 -4.00 -4.67; Si 2.59 -4.49 7.54; Ni -4.12 -0.23 8.19; Si -2.79 -4.46 7.61; Si 2.59 -2.04 8.66; Si -0.03 5.11 -7.77; Si 5.29 1.56 7.60; Si -2.75 -2.08 8.75; Si 2.67 1.49 -8.94; Si -2.77 1.49 -8.92; Ni 6.71 5.68 -3.50; Si -0.09 3.98 8.65; Si -5.42 -0.90 -7.78; Si -5.42 -5.77 -5.33; Ni 4.03 -2.74 -8.25; Ni 1.31 -0.28 -9.57; Ni -4.09 -5.14 -7.12; Si 2.66 5.14 -7.77; Si -2.75 5.10 -7.78; Ni -1.42 2.16 9.36; Si 5.30 5.13 6.40; Si -2.75 3.94 8.67; Si 2.59 3.97 8.74; Si -0.05 -4.53 -8.88; Si 0.02 0.41 10.02; Ni -1.42 5.81 8.14; Ni 6.66 3.30 6.89; Ni 1.27 -3.86 9.35; Si 2.67 -4.53 -8.86; Si -5.45 -4.44 7.58; Si 2.54 0.52 10.05; Si -2.77 -4.51 -8.94; Si -2.81 0.38 10.00; Si -0.08 -2.13 -10.17; Ni 3.94 2.20 9.37; Ni -4.14 -0.25 -9.63; Si 5.31 1.51 -8.95; Si -5.49 -2.05 8.75; Ni -1.32 -1.37 10.36; Si 2.66 -2.11 -10.03; Si -2.78 -2.10 -10.08; Si 5.33 5.14 -7.78; Ni 3.96 5.79 8.19; Si -0.04 3.93 -10.05; Ni -1.34 2.12 -10.56; Ni -4.14 -3.82 9.37; Si 5.33 3.94 8.75; Ni 6.66 3.30 -8.30; Ni 3.87 -1.35 10.37; Si 2.64 3.92 -10.14; Si -2.77 3.90 -10.18; Ni -1.39 5.75 -9.57; Si 0.13 2.69 10.95; Ni 1.36 -3.90 -10.55; Si -0.08 0.35 -11.35; Si 5.34 0.47 10.04; Si -5.41 -4.53 -8.93; Ni 1.18 4.67 10.37; Si -0.11 -5.65 10.00; Si -0.22 -3.35 11.06; Ni 3.99 2.11 -10.76; Si -5.46 -2.11 -10.12; Si 2.58 0.35 -11.41; Si -2.91 2.67 11.06; Si 2.82 -3.33 10.95; Si -2.74 -5.55 10.04; Si 2.72 -5.61 10.02; Si -2.81 0.52 -11.48; Ni 3.95 5.78 -9.62; Ni -1.53 -1.36 -11.78; Si 5.29 3.94 -10.08; Ni -4.10 -3.91 -10.75; Si 0.00 -1.19 12.25; Si 2.47 -1.01 12.14; Si -2.78 -1.07 12.09; Ni 1.13 0.96 12.38; Si 4.05 2.96 11.48; Si -4.03 -3.06 11.48; Ni 3.92 -1.50 -11.85; Si 5.35 0.32 -11.47; Si -5.54 -5.50 10.05; Si -0.11 -5.50 -11.48; Ni 1.23 4.53 -11.85; Ni -4.10 0.84 12.06; Si -0.33 2.71 -12.48; Ni -0.10 -3.34 -12.41; Si 2.62 -5.67 -11.35; Ni -2.79 2.68 -12.41; Si 2.48 2.63 -12.50; Si -2.73 -5.70 -11.46; Si 2.36 -3.31 -12.48; Si -0.22 5.01 12.14; Si -2.48 -3.41 -12.47; Ni -1.41 -5.18 12.06; Ni 6.76 4.65 10.36; Si -5.42 -1.08 12.08; Si 2.66 4.94 12.08; Si -2.69 4.83 12.25; Si -5.50 -5.67 -11.41; Si 5.60 2.61 -12.47; Si 5.30 4.95 12.09; Si -5.60 -3.40 -12.50; Ni 6.55 4.66 -11.78; Ni -6.95 -5.07 12.38"}, "run_times": ["relaxations with the learned potential PET-MAD, which propose the guest's sites, 3 runs (96 to 252 atoms): 62 to 2,378 s each on 16 vCPUs (AMD EPYC, Intel Xeon).", "r²SCAN relaxation, 3 runs (96 atoms): 52 to 149 s each on 8 vCPUs (AMD EPYC).", "r²SCAN single point, with a search for lower electronic states, in the DFT code, 2 runs (96 atoms): 336 to 416 s each on 8 vCPUs (AMD EPYC).", "PBEsol stresses of the perfect crystal, for its lattice, in the DFT code (3 atoms): 6 s on 16 vCPUs (AMD EPYC).", "PBEsol single point, with a search for lower electronic states, in the DFT code, 2 runs (96 atoms): 213 to 225 s each on 8 vCPUs (AMD EPYC, Intel Xeon).", "RPBE stresses of the perfect crystal, for its lattice, in the DFT code (3 atoms): 6 s on 16 vCPUs (AMD EPYC).", "RPBE single point, with a search for lower electronic states, in the DFT code, 2 runs (96 atoms): 188 to 258 s each on 8 vCPUs (AMD EPYC).", "r²SCAN relaxation, 9 runs (252 atoms): 15 to 22 s each on one H200.", "r²SCAN relaxation, 17 runs (252 atoms): 186 to 1,544 s each on 16 vCPUs (AMD EPYC, Intel Xeon).", "r²SCAN single point, with a search for lower electronic states, in the DFT code, 10 runs (252 atoms): 52 to 121 s each on one H200.", "PBEsol single point, with a search for lower electronic states, in the DFT code, 4 runs (252 atoms): 32 to 50 s each on one H200.", "RPBE single point, with a search for lower electronic states, in the DFT code, 4 runs (252 atoms): 35 to 46 s each on one H200.", "r²SCAN single point, with a search for lower electronic states, in the DFT code (252 atoms): 1,226 s on 32 vCPUs (Intel Xeon).", "PBEsol single point, with a search for lower electronic states, in the DFT code (252 atoms): 809 s on 32 vCPUs (Intel Xeon).", "RPBE single point, with a search for lower electronic states, in the DFT code (252 atoms): 973 s on 32 vCPUs (Intel Xeon)."]}